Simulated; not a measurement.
{"formula": "YZrRh", "space_group": "Pmmn", "property": "orbital make-up of the electronic states", "method": {"name": "r²SCAN, with Löwdin's projections of the states", "program": "our DFT code", "known_error": "In our tests on 61 crystals, our DFT code and VASP agreed within 0.05 eV on a centre and 1 point on a share nine times in ten, but another choice of orbitals often changes a share by 10 to 60% of itself, and typically moves a centre by 0.1 eV, or by 0.3 for an early metal's d and 0.7 for a metal's p."}, "notes": ["Our DFT code projects the states on free atoms' orbitals, made orthogonal by Löwdin's method, and our own script averages over energy, so counts and shares are approximate.", "A shell's centre is the mean energy of the middle 80% of its filled states, over all its element's atoms, and its marks are the means around their 10% and 90% points. Its count includes its share of the bonds, so a formally empty shell has one too.", "Energies are from the Fermi level, and states are counted down to −12 eV, or −17 for Y 4d and Zr 4d. A shell may have gaps between its marks, so its centre is a mean and needn't be a level. Weight in a distant band can pull a mark far out, and the centre too.", "Densities of states are of both spins, and are converged to about 5%, except beside narrow peaks and in dips. Those at the Fermi level are averaged over about 0.1 eV, so beside a steep edge they take in its tail.", "The rest of the states lies in shells that aren't named, such as most elements' outer s, or in no orbital, as between the atoms. Most metals' empty p shells aren't projected on, so their neighbours' counts and shares take in part of that weight.", "The d shell of Y is wide enough to take in part of the neighbours' states, so its weight in the filled states and at the Fermi level can be too high."], "caution": "The crystal's structure or ground state is in some doubt; see the notes after the results.", "values": {"filled_shells": {"Y 4d": {"electrons_per_atom": 1.9, "centre_eV": -1.75, "lower_mark_eV": -3.3, "upper_mark_eV": -0.2}, "Zr 4d": {"electrons_per_atom": 3.1, "centre_eV": -1.83, "lower_mark_eV": -3.4, "upper_mark_eV": -0.2}, "Rh 4d": {"electrons_per_atom": 8.4, "centre_eV": -2.6, "lower_mark_eV": -3.4, "upper_mark_eV": -1.4}}, "states_at_the_fermi_level_per_eV_per_atom": 0.74, "mean_states_per_eV_per_atom_in_ranges_from_the_fermi_level": {"−1.5 to 0 eV": 0.84, "−0.3 to 0 eV": 1.04, "0 to 0.3 eV": 0.61, "0 to 1.5 eV": 0.8}, "shares_at_the_fermi_level_percent": {"Zr 4d": 38, "Y 4d": 28, "Rh 4d": 15, "the rest": 19}, "states_at_the_fermi_level_per_eV_per_atom_of_its_element": {"Y 4d": 0.63, "Zr 4d": 0.85, "Rh 4d": 0.32}}, "structure": {"origin_choice": 2, "cell": {"a": 3.602, "b": 4.867, "c": 7.648}, "sites": [["Y", "2a", 0.25, 0.25, 0.143], ["Zr", "2b", 0.25, 0.75, 0.4684], ["Rh", "2a", 0.25, 0.25, 0.7755]], "relaxed_in": "r²SCAN", "starting_structure": "a calculated one from the Alexandria database"}, "ground_state": {"method": "r²SCAN", "program": "our DFT code", "energy_above_hull_meV_per_atom": 85, "magnetic_order": "none"}, "notes_on_the_results": {"notes": ["Within 1.5 eV of the Fermi level the density of states, per eV and atom and averaged over about 0.1 eV, is highest (1.14) at −0.25 eV. Within 1.5 eV of the Fermi level it is lowest (0.60) at +0.15 eV.", "The remaining notes are on the crystal's structure and ground state.", "The crystal lies 85 meV per atom above another structure of this formula, one built by analogy with a form of YRhGe, in space group Pnma."]}, "run_times": {"this_property": ["Our DFT code, r²SCAN single point with density of states (6 atoms, 350 k-points, 2,268-point k-mesh for the density of states): 18 s on 16 vCPUs (Intel Xeon)."]}}